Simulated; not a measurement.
{"fragment": "Ru(CO)", "formula": "RuCO", "face": "Ru(0001)", "about": "Part of a network of reactions for the thermal atomic layer deposition of Ru on itself. The slab was cut from the crystal at rev-vdW-DF2's lattice (a = 2.711, c = 4.276 Å), and is 6.4 Å thick, with its lowest 50% of atoms held. In rev-vdW-DF2's tests of this slab with Cl, CO and an adatom, a finer k-mesh than the energies' moved an energy of adsorption by up to 0.01 eV (0.5%), a wider cell (where the site was the same) by 0.01 eV (0.6%), and more held layers by 0.07 eV (3.3%), where the percentages are of those energies' mean size.", "method": "Plane-wave PAW DFT. rev-vdW-DF2 made the structures and vibrations, from starts that learned potentials proposed, and r²SCAN+rVV10, optB88-vdW and RPBE are single points on those structures. optB88-vdW is close kin to rev-vdW-DF2, so their agreement shows little, and RPBE has no dispersion, so it binds large fragments too weakly. A star marks what is adsorbed. Each fragment is alone in its cell on a clean face, where a film that grows is crowded and rough. Energies are electronic, with no zero-point energy unless they say so. The slab is Ru64, with its lowest 32 atoms held, in a cell of 1.02 nm² by 25 Å, with a dipole correction. Its k-mesh is 2×2 shifted for structures and 3×3 shifted for energies, which are extrapolated from a Gaussian smearing of 0.2 eV. Each energy had a search for lower electronic states. rev-vdW-DF2's also tested for a magnet, and the other methods have spin only where it found one. Free molecules and solids were relaxed in rev-vdW-DF2 too, in cells and meshes of their own, and each method has one cutoff for them and the slab. Atoms count as bonded within 1.22 times the sum of their covalent radii plus 0.1 Å, and hollows of different stacking aren't told apart. Wavenumbers are with the slab held still, so by the reduced mass the stretch of a bond to one of its atoms is too low, by up to about half where that atom is much the lighter.", "search": "The learned potential PET-MAD relaxed 48 starts, which were made by docking it at random sites. It then tried 32 changes to the lowest. Another learned potential relaxed 48 more starts. DFT relaxed 5 of the proposed structures.", "known_errors": ["Against 9 binding energies of H, O and small molecules on Ru, Rh and Ir, derived from measurements, the mean absolute error was 0.33 eV (29% of the mean size) in rev-vdW-DF2, 0.49 (43%) in r²SCAN+rVV10, 0.33 (29%) in optB88-vdW and 0.29 (25%) in RPBE. In rev-vdW-DF2, all of them were too strong. RPBE's error is mostly that of NH₃ and two alkanes, which it binds too weakly or not at all. In rev-vdW-DF2, 7 differences between them of over 0.2 eV (0.61 on average) were 25% off, and 100% had the right sign. So rev-vdW-DF2 missed our pass mark (0.2 eV and 25%, with differences under 50% off and 85% right in sign). Trends between faces are barely tested. No measured case had a halogen, a precursor or a large ligand, or was on Mo or a compound.", "In all 26 whole reactions that were checked against tabulated enthalpies (of metal halides, carbonyls and RuO₄), all four methods put the way from the gaseous precursor to the film too far uphill, by a mean 1.6 to 1.9 eV a molecule (47% to 57% of the mean size). Their spread doesn't show this error, and how it's shared among the steps is unknown.", "A random 75 early fragments were searched again, about three times as hard and from another seed. In rev-vdW-DF2 that found a state over 0.1 eV lower (3% of a mean formation energy) in 6 of them, by at most 0.8 eV. The larger ones among them had had about 50 to 65 starts on PET-MAD, where later ones have 112."], "formation_energy_eV": {"reaction": "Ru(solid) + CH4(g) + H2O(g) → Ru(CO)* + 3 H2(g)", "rev-vdW-DF2": 2.26, "r²SCAN+rVV10": 2.43, "optB88-vdW": 2.13, "RPBE": 2.52, "range": "0.39 eV, 17% of their mean size (0.30 eV without RPBE)", "signs": "agree"}, "in_rev-vdW-DF2": {"bonded": "Ru to 3 Ru; C to 1 Ru", "bonds_to_the_slab_Å": {"Ru1–Ru(s)": [2.39, 2.39, 2.6], "C2–Ru(s)": [1.99]}, "own_bonds_Å": {"Ru1–C2": 2.03, "C2–O3": 1.19}, "bader_charge_e": -0.25, "bader_charges_e": {"Ru1": 0.14, "C2": 0.69, "O3": -1.08}, "work_function_eV": {"clean": 5.3, "with_it": 5.24}, "d_band_centre_of_the_bonded_atoms_when_clean_eV": -1.46, "largest_move_of_a_slab_atom_Å": 0.14, "wavenumbers_cm-1": "48 101 115 182 195 375 396 420 1765", "poses_and_their_eV_above_it_on_the_structures_mesh": [["Ru to 3 Ru; C to 1 Ru", 0.0], ["Ru to 3 Ru; C to 2 Ru; O to 1 Ru", 0.18], ["Ru to 3 Ru", 0.25]], "structure_Å": "Ru1 0.00 0.00 1.85; C2 0.00 2.02 2.10; O3 -0.01 2.62 3.12; Ru(s) -1.46 -0.58 0.06; Ru(s) 1.45 -0.57 0.05; Ru(s) 0.01 1.92 0.11"}, "run_times": ["a search for a fragment's poses with the learned potential PET-MAD (67 atoms): 202 s on 16 vCPUs (AMD EPYC).", "relaxations with a learned potential, and not DFT (67 atoms): 6 s on one shared H100.", "rev-vdW-DF2 relaxation of a slab, 6 runs (64 to 67 atoms): 29 to 244 s each on 16 vCPUs (AMD EPYC).", "rev-vdW-DF2 single point on a slab, with a search for lower electronic states, 3 runs (64 to 67 atoms): 18 to 319 s each on 16 vCPUs (AMD EPYC).", "r²SCAN+rVV10 single point on a slab, with a search for lower electronic states, 2 runs (64 to 67 atoms): 115 to 131 s each on 16 vCPUs (AMD EPYC).", "optB88-vdW single point on a slab, with a search for lower electronic states, 2 runs (64 to 67 atoms): 35 to 47 s each on 16 vCPUs (AMD EPYC).", "RPBE single point on a slab, with a search for lower electronic states, 2 runs (64 to 67 atoms): 30 to 31 s each on 16 vCPUs (AMD EPYC).", "rev-vdW-DF2 force constants of an adsorbate by finite differences in the DFT code (67 atoms): 244 s on 16 vCPUs (AMD EPYC)."]}